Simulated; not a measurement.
{"formula": "Fe3CuAl4", "space_group": "P4/mmm", "property": "orbital make-up of the electronic states", "method": {"name": "r²SCAN, with Löwdin's projections of the states", "program": "our DFT code", "known_error": "In our tests on 61 crystals, our DFT code and VASP agreed within 0.05 eV on a centre and 1 point on a share nine times in ten, but another choice of orbitals often changes a share by 10 to 60% of itself, and typically moves a centre by 0.1 eV, or by 0.3 for an early metal's d and 0.7 for a metal's p."}, "notes": ["Our DFT code projects the states on free atoms' orbitals, made orthogonal by Löwdin's method, and our own script averages over energy, so counts and shares are approximate.", "A shell's centre is the mean energy of the middle 80% of its filled states, over all its element's atoms, and its marks are the means around their 10% and 90% points. Its count includes its share of the bonds, so a formally empty shell has one too.", "Energies are from the Fermi level, and states are counted down to −12 eV, or −17 for Al 3p. A shell may have gaps between its marks, so its centre is a mean and needn't be a level. Weight in a distant band can pull a mark far out, and the centre too.", "Densities of states are of both spins, and are converged to about 5%, except beside narrow peaks and in dips. Those at the Fermi level are averaged over about 0.1 eV, so beside a steep edge they take in its tail.", "The rest of the states lies in shells that aren't named, such as most elements' outer s, or in no orbital, as between the atoms. Most metals' empty p shells aren't projected on, so their neighbours' counts and shares take in part of that weight.", "The remaining notes are on the crystal's structure and ground state.", "r²SCAN puts the magnetic metals Cr, Fe and Co too low in energy beside many of their compounds, so one that has been made can seem unstable, most of all where that element is among its competing phases.", "r²SCAN can give a metal moments that are too large, or that the real one lacks, and can choose the wrong order."], "caution": "The crystal's structure or ground state is in some doubt; see the notes after the results.", "structure": {"cell": {"a": 2.983, "c": 11.169}, "sites": [["Fe", "1a", 0, 0, 0], ["Fe", "2g", 0, 0, 0.2447], ["Cu", "1b", 0, 0, 0.5], ["Al", "2h", 0.5, 0.5, 0.125], ["Al", "2h", 0.5, 0.5, 0.3672]], "relaxed_in": "r²SCAN", "starting_structure": "a calculated one from the Alexandria database"}, "values": {"filled_shells": {"Fe 3d": {"electrons_per_atom": 7.0, "centre_eV": -2.32, "lower_mark_eV": -4.4, "upper_mark_eV": -0.8}, "Cu 3d": {"electrons_per_atom": 9.7, "centre_eV": -4.22, "lower_mark_eV": -5.3, "upper_mark_eV": -3.0}, "Al 3p": {"electrons_per_atom": 2.4, "centre_eV": -4.33, "lower_mark_eV": -8.3, "upper_mark_eV": -1.3}}, "states_at_the_fermi_level_per_eV_per_atom": 0.47, "mean_states_per_eV_per_atom_in_ranges_from_the_fermi_level": {"−1.5 to 0 eV": 0.7, "−0.3 to 0 eV": 0.34, "0 to 0.3 eV": 0.71, "0 to 1.5 eV": 0.53}, "shares_at_the_fermi_level_percent": {"Fe 3d": 73, "Al 3p": 14, "Cu 3d": 2, "the rest": 11}, "states_at_the_fermi_level_per_eV_per_atom_of_its_element": {"Fe 3d": 0.92, "Cu 3d": 0.069, "Al 3p": 0.14}}, "ground_state": {"method": "r²SCAN", "program": "our DFT code", "energy_above_hull_meV_per_atom": 44, "magnetic_order": "antiferromagnetic"}, "notes_on_the_results": {"notes": ["Within 1.5 eV of the Fermi level the density of states, per eV and atom and averaged over about 0.1 eV, is highest (1.24) at −1.25 eV. Within 1.5 eV of the Fermi level it is lowest (0.33) at −0.20 eV.", "The remaining notes are on the crystal's structure and ground state.", "Another structure of this formula, one from Alexandria in space group P4/mmm too, with much the same sites but 2% larger in volume, lies 16 meV per atom below the crystal."]}, "run_times": {"this_property": ["Our DFT code, r²SCAN single point with density of states (16 atoms, 324 k-points, 1,536-point k-mesh for the density of states, spin-polarised): 69 s on 16 vCPUs (AMD EPYC)."]}}